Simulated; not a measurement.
{"formula": "ZnCoF6", "space_group": "R-3", "property": "surface energy and band edges", "of": {"face": "(0 0 0 1)", "termination": "half a plane of Zn, with 3 F at 1.15 Å beneath it as cut"}, "method": {"name": "r²SCAN+U (U = 2.3 eV on Co) on a slab", "program": "dft", "known_error": "Magnets with a gap are untested, and on ten faces of other crystals ionisation energies were on average 0.8 eV too low in r²SCAN and 0.4 eV off in HSE06, and up to 1.7 and 1.1 too low. No slab in those tests had a U."}, "notes": ["The slab was started in the crystal's magnetic order, and no other was tried at the face.", "The band edges are the crystal's own, and leave out the face's states in the gap.", "The moments are sizes, for each element's outermost atoms, however deep those lie. Each is within a sphere whose radius is about 0.4 of its atom's shortest bond, so a change in that bond at the face changes the value by that alone.", "The cut leaves half of one plane on each side, and a face that ends in a whole plane can have very different values.", "The cut breaks 14.5 Zn–F (2.01 Å) bonds per nm², for the two new faces together.", "The slab is bare and stoichiometric. A learned potential (PET-OMat) chose its cut and starting positions, from which r²SCAN+U relaxed it, with its middle held. A reconstruction may have been missed.", "The remaining notes are on the crystal's structure and ground state.", "In our tests on five chlorides and bromides, the gap in r²SCAN with a U was up to 1.5 eV too narrow. We have tested no fluoride, whose gap may be several eV too narrow.", "r²SCAN+U can choose the wrong magnetic order, or give one to a crystal that really has none."], "caution": "Some of these results are doubtful; see the notes after them.", "structure": {"cell": {"a": 4.887, "c": 13.047}, "sites": [["Zn", "3a", 0, 0, 0], ["Co", "3b", 0, 0, 0.5], ["F", "18f", 0.0201, 0.3097, 0.5787]], "relaxed_in": "r²SCAN+U (U = 2.3 eV on Co)", "starting_structure": "a calculated one from the Materials Project", "slab": {"atoms": 96, "thickness_A": 26.1, "surface_cell": {"a": 4.89, "b": 8.47, "gamma": 90.0}}}, "values": {"surface_energy_J_per_m2": 0.48, "ionisation_energy_eV": 10.47, "electron_affinity_eV": 8.45, "gap_at_face_eV": 1.27, "filled_surface_states_above_valence_top_eV": 0.75, "tensile_surface_stress_averaged_over_directions_N_per_m": -0.8, "outer_atoms_move_out_from_slab_middle_A": {"Zn": -1.83}, "moment_within_spheres_of_topmost_atoms_μB": {"Co": 0.78}, "their_moment_within_spheres_in_the_crystal_μB": {"Co": 0.93}}, "ground_state": {"method": "r²SCAN+U", "program": "dft", "energy_above_hull_meV_per_atom": 0, "magnetic_order": "antiferromagnetic"}, "notes_on_the_results": {"notes": ["Those differ slightly, which adds to the error of any difference between the runs, and can by itself fail a check.", "Relaxing moves Zn atoms by up to 1.8 Å, so the values are of a face that has rearranged, and may no longer end as it was cut.", "A calculation of the band edges in HSE06 failed.", "In the slab's middle, the orbitals that have a U started from the crystal's own filling. Near its faces they went on from a thinner slab's, which had started from that too. The free atoms were slightly shaken. Some or all of the outer Co ions ended in another filling than the crystal's. The outer ions' other fillings weren't searched, and one may lie lower.", "Another cut of this face, which the learned potential puts about as low or lower, wasn't calculated to the end or failed a check."]}, "run_times": {"this_property": ["The learned potential PET-OMat, first guess at the structure, which DFT may not use (16 atoms): 10 s on 4 vCPUs (AMD EPYC).", "The learned potential PET-OMat, screening and relaxations of candidate slabs, 4 runs: from 88 s (at most 96 atoms, 1 face) to 6.9 min (at most 96 atoms, 11 faces) on 16 vCPUs (AMD EPYC), summing to 14 min.", "r²SCAN+U relaxation in a fixed cell, 9 runs (spin-polarised): from 11 s (16 atoms, 70 k-points, 5 steps) to 12 min (48 atoms, 8 k-points, cell with vacuum, 11 steps) on 16 vCPUs, summing to 29 min.", "r²SCAN+U single point, 3 runs (16 atoms, spin-polarised): from 29 s (70 k-points) to 39 s (90 k-points) on 4 vCPUs (Intel Xeon), summing to 99 s.", "r²SCAN+U single point, 11 runs (spin-polarised): from 14 s (48 atoms, 6 k-points, cell with vacuum) to 5.1 min (96 atoms, 15 k-points, cell with vacuum) on 16 vCPUs, summing to 15 min.", "r²SCAN+U single point with band energies, 3 runs (spin-polarised, cell with vacuum): from 6.1 min (80 atoms, 10 k-points, bands at 22 k-points) to 12 min (96 atoms, 15 k-points, bands at 29 k-points) on 16 vCPUs (Intel Xeon), summing to 25 min.", "r²SCAN+U single point with band energies (16 atoms, 49 k-points, bands at 1 k-point, spin-polarised): 11 s on 4 vCPUs (Intel Xeon).", "HSE06 single point with band energies (16 atoms, 49 k-points, bands at 3 k-points, spin-polarised): 26 s on 16 vCPUs (AMD EPYC).", "HSE06 single point, with its SCF unconverged, 2 runs (6 k-points, spin-polarised, cell with vacuum): 6.7 min (48 atoms) and 8.4 min (64 atoms) on 16 vCPUs.", "HSE06 single point, 2 runs (48 atoms, 6 k-points, spin-polarised, cell with vacuum): 66 to 82 min each on 16 vCPUs (Intel Xeon).", "r²SCAN+U single point, with its SCF unconverged, 2 runs (spin-polarised, cell with vacuum): 15 min (48 atoms, 25 k-points) and 76 min (80 atoms, 15 k-points) on 16 vCPUs (Intel Xeon).", "r²SCAN+U single point, with its SCF unconverged (48 atoms, 144 k-points, spin-polarised, cell with vacuum): 32 min on 32 vCPUs (Intel Xeon).", "r²SCAN+U single point (48 atoms, 25 k-points, spin-polarised, cell with vacuum): 60 min on 16 vCPUs (AMD EPYC).", "r²SCAN+U single point (48 atoms, 144 k-points, spin-polarised, cell with vacuum): 3.5 h on 32 vCPUs (Intel Xeon).", "HSE06 single point, unfinished (64 atoms, 6 k-points, spin-polarised, cell with vacuum): 6.7 h on 16 vCPUs (Intel Xeon).", "r²SCAN+U single point, unfinished (80 atoms, 15 k-points, spin-polarised, cell with vacuum): 5.0 h on 32 vCPUs (Intel Xeon).", "Together these used 503 vCPU-hours.", "These runs were for 5 cuts of its faces together."]}}